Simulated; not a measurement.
{"material": "amorphous Al₄₈La₂₃B₁₆Si₁₃ oxynitride with 31% N", "nominal_atomic_percent": {"Al": 20.38, "B": 6.79, "La": 9.77, "N": 17.84, "O": 39.7, "Si": 5.52}, "how_its_cells_were_made": "The learned potential PET-MAD-S 1.6 cooled 6 melts of about 100 atoms (starting temperature 3800 to 4200 K) at 100 to 110 K/ps, with its pressure corrected to DFT's, to 45% of their starting temperature, and then to 300 K in a few ps. VASP, in r²SCAN+rVV10 without spin, then relaxed each glass's atoms and volume at 0 K. Springs kept the hot anions from pairing. So fast a quench leaves more disorder than a real glass has, and the composition may really crystallise or unmix.", "cell": "Number 4 of 6. One cell's values scatter about the glass's.", "atoms_in_the_cell": {"Al": 20, "B": 6, "La": 10, "N": 18, "O": 39, "Si": 6}, "structure": {"method": "A learned potential's quench, last relaxed in r²SCAN+rVV10 by our DFT code.", "cubic_cell_side_angstrom": 10.879, "positions_angstrom": {"Al": [[8.86, 2.53, 2.89], [2.53, 2.43, 7.1], [4.17, 5.86, 9.91], [2.01, 3.51, 1.88], [1.79, 9.82, 10.52], [0.93, 1.8, 4.45], [6.17, 1.59, 9.06], [8.77, 1.19, 7.62], [10.37, 5.32, 3.5], [2.91, 7.64, 8.64], [10.03, 3.22, 8.21], [3.16, 1.86, 10.17], [9.45, 7.62, 1.59], [1.81, 7.16, 5.94], [7.83, 3.93, 10.13], [3.75, 10.57, 8.27], [5.75, 8.38, 10.26], [8.4, 10.63, 2.04], [9.1, 0.67, 4.69], [1.58, 4.47, 9.34]], "B": [[3.62, 8.29, 4.51], [7.42, 6.09, 10.57], [3.58, 9.52, 1.36], [5.3, 10.28, 1.79], [7.67, 9.92, 8.85], [8.22, 5.26, 1.99]], "La": [[5.81, 7.6, 6.85], [0.47, 10.34, 7.36], [5.97, 7.17, 2.45], [9.54, 6.84, 7.68], [1.83, 6.35, 1.23], [0.83, 9.4, 3.48], [5.4, 3.87, 1.42], [7.77, 4.42, 5.36], [10.62, 1.56, 10.68], [3.94, 5.12, 4.64]], "N": [[3.98, 10.74, 2.11], [8.89, 9.06, 8.83], [2.99, 0.69, 6.81], [2.52, 9.38, 8.92], [5.03, 9.15, 0.93], [7.61, 5.06, 0.71], [0.32, 4.58, 7.9], [10.51, 1.44, 8.35], [3.55, 2.49, 0.93], [8.85, 4.34, 2.84], [10.12, 5.08, 5.32], [2.04, 1.92, 3.02], [7.58, 0.47, 8.78], [8.83, 9.26, 0.99], [4.86, 7.67, 4.49], [2.36, 6.14, 9.63], [2.31, 8.94, 1.21], [7.59, 1.75, 4.07]], "O": [[10.12, 2.04, 4.05], [10.74, 7.13, 2.73], [6.98, 7.32, 0.01], [7.85, 6.73, 6.32], [8.88, 1.39, 1.54], [4.76, 4.52, 9.01], [6.59, 2.74, 10.35], [1.81, 5.43, 5.73], [9.26, 10.24, 3.52], [5.32, 0.36, 4.95], [6.46, 10.77, 2.44], [5.94, 2.62, 7.64], [1.31, 3.93, 0.17], [0.42, 8.04, 6.46], [0.78, 4.58, 2.64], [4.49, 0.9, 9.37], [9.45, 3.45, 9.86], [4.67, 7.42, 9.21], [0.71, 0.13, 5.01], [2.39, 7.57, 4.27], [1.94, 0.69, 10.56], [8.26, 6.63, 2.42], [6.46, 9.23, 8.95], [5.98, 5.04, 3.47], [3.22, 7.32, 6.95], [2.43, 2.87, 8.85], [9.08, 0.12, 6.3], [0.05, 9.91, 10.31], [1.21, 2.92, 5.89], [8.65, 2.96, 7.14], [3.26, 4.7, 2.48], [7.63, 5.58, 9.3], [3.24, 9.64, 4.8], [4.6, 6.03, 0.7], [4.94, 2.05, 3.1], [4.77, 9.81, 7.0], [5.7, 5.1, 6.55], [10.13, 7.38, 10.8], [3.74, 3.58, 6.61]], "Si": [[6.11, 1.09, 3.76], [5.06, 3.95, 7.52], [3.5, 1.49, 2.3], [4.05, 10.67, 5.81], [9.6, 8.93, 10.36], [0.55, 4.51, 6.19]]}}, "density": {"method": "The volume that VASP's r²SCAN+rVV10 gave after the learned potential's quench.", "known_error": "It was 4% from the measured density (root mean square) in 45 oxide glasses and dense films.", "g_per_cm3": 3.92}, "thermal_conductivity": {"method": "Calculated by the harmonic theory of Allen and Feldman, in r²SCAN+rVV10 without spin, by our plane-wave PAW DFT code. That relaxed the cell's atoms again at its volume, to 0.003 eV/Å, and found its force constants by perturbation theory, at 500 eV and Γ. They were interpolated to 4×4×4 wavevectors, with the long-ranged forces of the Born charges. A mode's diffusivity sums its couplings to the others by the heat flux, and we gave that sum's delta function a Gaussian's standard deviation of 1.4 meV, which is four spacings of the lower half of the modes. The modes have Bose–Einstein statistics, and the structure is frozen at every temperature. Anharmonicity, the long free paths of sound waves, any electrons' heat and a film's interfaces are left out.", "known_error": "It usually reads low, and it failed its check on films. For about 55 bulk oxide glasses at room temperature, it gave a median 0.8 of the measured value, and 0.65 to 1.1 for eight in ten. About a quarter of those were measured as diffusivities, which we multiplied by our own heat capacities. For 19 oxide and nitride films the median was 0.8 too, but that range was 0.5 to 1.6, and it predicted the changes between one laboratory's films no better than assuming none. In–Zn and In–Ga–Zn oxides read 0.45 to 0.75, and no oxide of Hf or Zr could be checked. Other temperatures are nearly unchecked, and the cold values can be much lower still, as Si₃N₄'s was at 100 K.", "at_300_k_w_per_m_k": 0.861, "along_x_y_and_z_at_300_k_w_per_m_k": [0.881, 0.878, 0.823], "by_temperature_w_per_m_k": {"100 K": 0.389, "150 K": 0.568, "200 K": 0.699, "250 K": 0.793, "300 K": 0.861, "400 K": 0.948, "500 K": 0.998, "600 K": 1.03}}, "dielectric_response": {"method": "Perturbation theory in r²SCAN+rVV10 by our DFT code, on a shifted 2×2×2 mesh, with the ions' part from the harmonic modes at Γ. One soft mode can dominate that part in a cell.", "known_error": "These weren't themselves checked against measurements. In 356 oxide cells both constants were a median 2% above those of a method in VASP, whose static constant erred by about 25% against measured oxides. That one was 1.6 to 1.8 times too high for five of nine films with much La or Zr, and only 0.4 to 0.6 of the four highest measured constants, those of Nb₂O₅, SrTa₂O₆, LaLuO₃ and a bismuth borate.", "electronic_dielectric_constant": 3.52, "static_dielectric_constant": 11.7, "mean_born_charges_e": {"Al": 2.65, "B": 1.96, "La": 3.92, "N": -2.34, "O": -2.07, "Si": 3.18}}, "run_times": ["r²SCAN+rVV10 relaxation, perturbation theory with a field and Allen–Feldman sums in our DFT code (99 atoms): 436 s on 16 vCPUs (AMD EPYC)."]}